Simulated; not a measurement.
{"formula": "FePd4Pt4", "space_group": "I4/mmm", "property": "relaxed structure and formation energy", "method": {"name": "r²SCAN", "program": "dft", "known_error": "On magnetic metals in our tests, it missed measured formation enthalpies by 0.08 eV per atom and volumes by 2% on average. Its competing phases and elements may have used any of our builds. Put on one zero, their energies agreed within 0.13 meV per atom in nine of ten, but about one magnetic run in fifty ended in another state."}, "notes": ["A learned potential took the relaxation's first steps, and DFT finished it. No distortion of lower symmetry was looked for, except any that an order of spins or orbitals brings, so the crystal may be unstable against one.", "The values with spin–orbit coupling rest on a further run, with no atom moved and the spins started along c. All the others leave it out.", "The hull is built from a list of measured and predicted phases of these elements, in the same method. Most of those were relaxed by a learned potential and then loosely by DFT, which in a few left the potential's cell as it was.", "In our tests the cohesive energies of 22 transition metals missed by 0.4 eV per atom on average, and a compound carries its elements' errors in proportion.", "The states at the Fermi level are averaged over about 0.1 eV.", "The formation energy is relative to ferromagnetic bcc Fe, fcc Pd (ferromagnetic in r²SCAN, unlike the real metal; the moments lower that metal by about 10 meV per Pd atom) and fcc Pt.", "Our list of phases has no other structure of this formula, so none was compared.", "r²SCAN puts the magnetic metals Cr, Fe and Co too low in energy beside many of their compounds, so one that has been made can seem unstable, most of all where that element is among its competing phases. In our tests, the formation energies of CoSb, Co₂P, Zr₂Co, HfCo₂, FeGe, FeSi and Cr₃Si lay about 0.1 to 0.2 eV per atom above measured ones, but those of Pt's alloys with Cr or Fe (CrPt₃, FePt, FePt₃ and Fe₃Pt) lay about as far below.", "r²SCAN can give a metal moments that are too large, or that the real one lacks, and can choose the wrong order."], "values": {"formation_energy_eV_per_atom": -0.149, "energy_above_hull_meV_per_atom": 9, "cohesive_energy_eV_per_atom": 5.01, "band_gap_eV": 0.0, "states_at_fermi_level_per_eV_per_atom": 0.68, "unenhanced_sommerfeld_coefficient_mJ_per_K2_per_mol_of_atoms": 1.61, "density_g_per_cm3": 15.66, "volume_Å3_per_atom": 14.87, "magnetic_order": "ferromagnetic", "kind_of_order_is_decided_in_this_method": true, "net_moment_μB_per_formula_unit": 6.76, "formation_energy_with_spin_orbit_eV_per_atom": -0.142, "band_gap_with_spin_orbit_eV": 0.0, "states_at_fermi_level_with_spin_orbit_per_eV_per_atom": 0.78, "dimensions_of_bonding": 3, "is_polar": false, "nearest_neighbours_Å": {"Pt–Pt": 2.7, "Fe–Pd": 2.73, "Fe–Pt": 2.73}, "neighbours": {"Fe": "8 Pt at 2.73 Å and 4 Pd at 2.73 Å [cuboctahedron]", "Pd": "1 Fe at 2.73 Å, 6 Pt (4 at 2.74 and 2 at 2.79 Å) and 5 Pd (4 at 2.79 and 1 at 2.83 Å) [cuboctahedron]", "Pt": "4 Pt (2 at 2.70 and 2 at 2.82 Å), 2 Fe at 2.73 Å and 6 Pd (4 at 2.74 and 2 at 2.79 Å) [cuboctahedron]"}, "shortest_distances_of_other_pairs_Å": {"Fe–Fe": 3.9}, "lowest_mixture_of_other_formulas": [{"formula": "FePd2Pt5", "space_group": "I4/mmm", "share_of_atoms": 0.569, "formation_energy_eV_per_atom": -0.191, "structure_is_from": "Alexandria"}, {"formula": "FePd6Pt2", "space_group": "P4_2/mnm", "share_of_atoms": 0.36, "formation_energy_eV_per_atom": -0.135, "structure_is_by_analogy": true}, {"formula": "Pd7Pt", "space_group": "Fm-3m", "share_of_atoms": 0.071, "formation_energy_eV_per_atom": -0.015, "structure_is_from": "Alexandria"}], "energy_above_that_mixture_meV_per_atom": 9}, "structure": {"cell": {"a": 8.285, "c": 3.899}, "sites": [["Fe", "2a", 0, 0, 0], ["Pd", "8i", 0.3293, 0, 0], ["Pt", "8h", 0.3372, 0.3372, 0]], "relaxed_in": "r²SCAN", "before_relaxation": {"source": "a calculated one, made by putting other elements into a structure from the Materials Project or the Crystallography Open Database and relaxing it with the learned potential PET-OMat", "space_group": "I4/mmm", "cell": {"a": 8.35, "c": 3.907}, "sites": [["Fe", "2a", 0, 0, 0], ["Pd", "8i", 0.329, 0, 0], ["Pt", "8h", 0.3377, 0.3377, 0]]}}, "run_times": {"relaxation_and_ground_state": ["The learned potential PET-OMat, first guess at the structure, which DFT may not use (9 atoms): 10 s on 4 vCPUs (AMD EPYC).", "r²SCAN single point, 6 runs (9 atoms): from 11 s (81 k-points, spin-polarised) to 55 s (648 k-points, spin-polarised) on 4 vCPUs (Intel Xeon), summing to 2.9 min.", "r²SCAN single point, 5 runs (spin-polarised): from 10 s (18 atoms, 160 k-points, light settings) to 64 s (36 atoms, 80 k-points, light settings) on 16 vCPUs, summing to 2.7 min.", "r²SCAN relaxation, 2 runs (spin-polarised): 16 s (9 atoms, 320 k-points, 4 steps) and 44 s (18 atoms, 180 k-points, 5 steps) on 16 vCPUs (Intel Xeon).", "r²SCAN single point with band energies (9 atoms, 648 k-points, bands at 159 k-points, spin-polarised): 24 s on 16 vCPUs (Intel Xeon).", "r²SCAN single point with density of states (9 atoms, 192 k-points, 1,536-point k-mesh for the density of states, spin-polarised): 23 s on 16 vCPUs (Intel Xeon).", "r²SCAN+SOC single point with density of states (9 atoms, 192 k-points, 1,536-point k-mesh for the density of states): 63 s on 16 vCPUs (Intel Xeon).", "Together these used 1.7 vCPU-hours."]}}